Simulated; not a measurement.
{"property": "capture of carriers at a defect's level", "host": "Hf₀.₅Zr₀.₅O₂ in hafnia's polar orthorhombic form, with Hf and Zr in alternate (001) planes", "formula": "HfZrO4", "space_group": "Pc", "defect": "a vacancy of O next to an interstitial H", "symbol": "v_O–H_i", "level": "(-1/-2)", "lies_on": "site 3 of O's 4 kinds (2 Hf and 2 Zr at a mean 2.19 Å in the crystal)", "method": "Every value is calculated by DFT, and not measured, in our plane-wave PAW DFT code. Each is under its method's name: the screened hybrid HSE06; DD-r²SCAN, which is r²SCAN with a share of 1/ε∞ = 0.205 of unscreened exact exchange; the middle-range hybrid HISS; or plain r²SCAN, whose gap is too narrow. The cell has 144 sites, on r²SCAN's lattice, with one mean-value k-point and smooth cutoffs centred on 510 eV (HSE06 and HISS) and 540 eV (DD-r²SCAN and r²SCAN). Each charge's start came from a search of many sites, shapes and spins in r²SCAN and HSE06, on an earlier build. HSE06 relaxed those starts. To find two states that a downhill path joins, one charge's structure is then given the other charge and relaxed. Each method relaxed both states at those spins, and followed each along the line through the minima, with closed shells kept unpolarised. Lower electronic states were searched for at both minima's structures, and not at the other points. The points take a looser SCF tolerance than the default, which moved a test's energy by under 0.2 meV. Where the carrier leaves its orbital on the defect, the difference of the two curves is extended as a straight line. Levels have Kumagai and Oba's correction (Phys. Rev. B 89, 195205), and count from that method's own band edges. The ions beyond the cell are added, as a second vibration that a point charge displaces, to the relaxation energies, Huang–Rhys factors, light, barriers and cross-sections. Cross-sections follow Alkauskas, Yan and Van de Walle (Phys. Rev. B 90, 075202), on each method's anharmonic curves. All take HSE06's electron–phonon coupling with the bands within 26 meV of the edge, uncorrected for the cell's charge, and a point charge's Sommerfeld factor at HSE06's harmonic mean mass. That analysis is by our own code. There is no spin–orbit coupling, dispersion term, vibrational entropy or narrowing of the gap by vibrations.", "lab_check": {"result": "This kind missed most of the marks that were set before it was compared with measurements. Only its levels passed. The figures are HSE06's, mostly for Si, Ge and GaN, and no gate oxide or silicon nitride was checked.", "levels": "Passed in HSE06 and DD-r²SCAN, and missed in the other two. 55 of 57 were found, and missed by 0.13 eV on average (10% of the gap), and by up to 0.67. DD-r²SCAN's missed by 0.13, HISS's by 0.18 and r²SCAN's by 0.28. Differences within a host missed by 0.14 eV, which is 90% of their mean size, though those over 0.2 eV had the right sign in 93% of pairs. The only three in oxides (Ga₂O₃ and ZnO) were all about 0.4 eV too shallow (34 to 71% of their depth). HSE06's gaps of GaN and AlN are 8% too narrow, and the other hybrids' 5 to 16% too wide. Oxides' gaps may be further off.", "relaxation_energies": "Missed. 20 were too large by 0.17 eV on average (53% of the measured mean), as an offset and not a factor, and the other hybrids' were larger still. In GaN about 0.07 eV of that comes from how the measured ones are defined. Changes within a host were good to 28%, and those over 0.1 eV had the right sign in 96% of pairs. Ten phonon energies were 37% too low, largely as they leave out the ions beyond the cell.", "light": "Missed. All 16 energies were too low, by 0.45 eV on average (17%; DD-r²SCAN's missed by 12% and HISS's by 11%) and by up to 1.3 in ZnO, though changes over 0.2 eV within a host all had the right sign. Ten widths in GaN were within 11% on average, but their order was unreliable.", "cross_sections": "Missed badly. 30 of 44 got a value. The 16 that release under three times their relaxation energy were off by a median factor of 10, and by up to 10⁵. The other 14 were off by a median factor of about 6,000, and by up to 10¹⁰ or more, nearly all too low, as were all 7 at attractive centres.", "barriers": "Missed. The cross-sections' own had a value for only 11, which missed by 0.02 eV on average, or as much as their size. Of the 16 classical barriers on the curves, 8 were under 0.1 eV, and the rest were 0.12 to 2.3 eV. So a high barrier or a small cross-section here doesn't show that the real capture is slow."}, "known_error": "A random sample, of 69 levels of 25 defects, was repeated in HSE06 in a cell about twice as large, at one k-point. In gaps over 2 eV the levels moved by 0.3% of the gap on average, the relaxation energies by 1.5% of their mean and the barriers by 5% of theirs. In narrower gaps those were 1.3%, 7% and 27%, the last mostly in a few cases. Cross-sections typically moved under twofold, but at worst by over 10⁵ (in Ge). By the later, fuller set of those repeats, about one in nine distances between the minima, and one in seven Huang–Rhys factors, moved by 10% or more. Searching 26 crossings in all coordinates changed their barriers by about 20% of their mean, and lowered 5 by over 0.1 eV. In a small cell, VASP's HSE06 repeated 172 sums of the two relaxation energies to 0.3% of their mean in the wider gaps, and to 0.5% in the narrower. In one more it ended in another electronic state, and was 55% higher. A barrier that rests on an extended curve is rough. Searching 61 defects again, with three times the random moves, found a lower state at 7 of their 183 stable charges (4%).", "definitions": "Q is the mass-weighted distance along the straight line from the higher charge's minimum (x = 0) to the lower's (x = 1). A charge's relaxation energy is its energy at the other's structure above its own minimum. Its phonon energy is from the cell's curvature along Q about that minimum, and its Huang–Rhys factor counts the phonons in its relaxation. A barrier on the curves is the least classical energy at which the two states meet, with the carrier at its band's edge. Tunnelling or a crossing off the line can make a real activation energy far lower, and a repulsive centre's field adds to it. Marcus's is (released − λ)²/4λ, for the mean relaxation energy λ, where the two are within twofold. A capture is inverted if it releases more than the final charge's relaxation energy. Light's energies are vertical ones, between the level and that band's edge. They're given where they lie in the gap and both charges keep the carrier on the defect, and don't show that it glows. A width is at half height, for a Gaussian. It takes one vibration along the line for all those in the cell, and so is narrower than they would give wherever soft and stiff ones both take part. A cross-section is for direct capture by many phonons alone, into one final structure, and is the coefficient over √(3kT/m), with the density-of-states mass. It leaves out capture through excited or hydrogen-like states, other vibrations, Auger capture and light, so a real one can be far larger. The carrier is taken to be in its band, though many oxides trap holes by themselves. A host's atom between the sites, with an empty site beside it, has sometimes just swung aside by about 1 Å, with its bonds whole. A small v is a vacancy.", "notes_with_values_in_HSE06_unless_they_name_another_method": ["In this host HSE06 traps a hole with no defect, about 0.35 eV from its band's edge. So a defect binds one only by as much as its level is deeper than that.", "Some of these results are doubtful; see the notes after them."], "band_gap_eV": {"HSE06": 5.62, "DD-r²SCAN": 6.33, "HISS": 6.49, "r²SCAN": 4.47}, "level_above_valence_band_eV": {"HSE06": 5.33, "DD-r²SCAN": 5.72, "HISS": 6.06, "r²SCAN": 4.48}, "distance_between_the_minima_u½Å": {"HSE06": 2.55, "DD-r²SCAN": 2.44, "HISS": 2.29, "r²SCAN": 2.31}, "longest_move_of_an_atom_Å": {"HSE06": 0.3, "DD-r²SCAN": 0.27, "HISS": 0.23, "r²SCAN": 0.32}, "part_of_each_relaxation_energy_from_ions_beyond_the_cell_eV": 0.29, "states": [{"charge": -1, "net_spin_μB": 0, "structure_in_HSE06": "One H lies between the sites, with 1 Hf at 2.00 Å, 2 Zr at 2.08 to 2.15 Å and 2 O at 2.35 to 2.37 Å. A 4-fold site of O is empty, 0.86 Å from the H.", "relaxation_energy_eV": {"HSE06": 0.85, "DD-r²SCAN": 0.89, "HISS": 0.9, "r²SCAN": 0.72}, "phonon_energy_meV": {"HSE06": 27, "DD-r²SCAN": 29, "HISS": 32, "r²SCAN": 27}, "Huang_Rhys_factor": {"HSE06": 24.0, "DD-r²SCAN": 24.0, "HISS": 23.0, "r²SCAN": 20.0}}, {"charge": -2, "net_spin_μB": 1, "structure_in_HSE06": "One H lies between the sites, with 1 Hf at 2.01 Å, 2 Zr at 2.02 to 2.09 Å and 3 O at 2.29 to 2.37 Å. A 4-fold site of O is empty, 1.13 Å from the H.", "relaxation_is_a_rough_one_from_an_extended_curve_in": "HSE06, DD-r²SCAN, HISS and r²SCAN", "relaxation_energy_eV": {"HSE06": 0.67, "DD-r²SCAN": 0.75, "HISS": 0.79, "r²SCAN": 0.54}, "phonon_energy_meV": {"HSE06": 25, "DD-r²SCAN": 27, "HISS": 30, "r²SCAN": 22}, "Huang_Rhys_factor": {"HSE06": 19.0, "DD-r²SCAN": 20.0, "HISS": 20.0, "r²SCAN": 15.0}}], "electron_capture": {"reaction": "v_O–H_i(-1) + e⁻ → v_O–H_i(-2)", "centre": "repulsive", "energy_released_eV": {"HSE06": 0.29, "DD-r²SCAN": 0.61, "HISS": 0.44, "r²SCAN": -0.01}, "barrier_rests_on_an_extended_curve_in": "DD-r²SCAN, HISS and r²SCAN", "barrier_on_the_curves_eV": {"HSE06": 0.07, "DD-r²SCAN": 0.01, "HISS": 0.04}, "Marcus's_barrier_eV": {"HSE06": 0.07, "DD-r²SCAN": 0.01, "HISS": 0.05, "r²SCAN": 0.17}, "absorbed_light_that_frees_the_carrier_eV": {"HSE06": 1.14, "DD-r²SCAN": 1.5, "HISS": 1.34, "r²SCAN": 0.71}, "direct_multiphonon_cross_section_at_300_K_cm²": {"HSE06": 6.8e-17, "DD-r²SCAN": 4.9e-16, "HISS": 1.1e-16, "r²SCAN": 1.4e-18}, "its_range_among_the_hybrids_in_decades": 0.9, "in_HSE06": {"coupling_eV_per_u½Å": 0.047, "coupling_taken_at": "v_O–H_i(-2)", "Sommerfeld_factor_at_300_K": 0.015, "coefficient_at_300_K_cm³_per_s": 5.9e-10, "cross_section_cm²": {"150 K": 1.2e-17, "450 K": 1.6e-16}, "its_activation_energy_near_300_K_eV": 0.06}}, "hole_capture": {"reaction": "v_O–H_i(-2) + h⁺ → v_O–H_i(-1)", "centre": "attractive", "energy_released_eV": {"HSE06": 5.33, "DD-r²SCAN": 5.72, "HISS": 6.06, "r²SCAN": 4.48}, "barrier_on_the_curves_eV": {"HSE06": "over 2.5", "DD-r²SCAN": "over 2.5", "HISS": "over 2.5", "r²SCAN": "over 2.5"}, "Marcus's_barrier_eV": {"HSE06": "over 2.5", "DD-r²SCAN": "over 2.5", "HISS": "over 2.5", "r²SCAN": "over 2.5"}, "emitted_light_eV": {"HSE06": 4.48, "DD-r²SCAN": 4.83, "HISS": 5.16, "r²SCAN": 3.76}, "its_width_at_0_K_eV": {"HSE06": 0.47, "DD-r²SCAN": 0.48, "HISS": 0.49, "r²SCAN": 0.46}, "doubts_on_the_cross_section": "In HSE06 the capture releases over three times its relaxation energy, where one vibration gives far too little, and other routes usually take over. An attractive centre often captures much faster through its hydrogen-like states.", "direct_multiphonon_cross_section_at_300_K_cm²": {"HSE06": "under 1e-24", "DD-r²SCAN": "under 1e-24", "HISS": "under 1e-24", "r²SCAN": "under 1e-24"}, "in_HSE06": {"coupling_eV_per_u½Å": 0.031, "coupling_taken_at": "v_O–H_i(-2)", "Sommerfeld_factor_at_300_K": 18.0}}, "agreement_between_methods": {"the_level_lies": {"in the gap's upper half": "HSE06, DD-r²SCAN and HISS", "outside the gap": "r²SCAN"}, "the_lower_barrier_on_the_curves_is": {"the electron's": "HSE06, DD-r²SCAN, HISS and r²SCAN"}, "the_electron's_capture_is": {"not inverted": "HSE06, DD-r²SCAN, HISS and r²SCAN"}, "the_hole's_capture_is": {"inverted": "HSE06, DD-r²SCAN, HISS and r²SCAN"}, "range_of_λ_among_the_hybrids_as_percent_of_its_mean": 10}, "atoms_in_HSE06": {"orbital_that_takes_the_carrier": "By Löwdin's projections at x = 0.5 and one k-point, which can make like atoms differ, it has 42% on Zr1 (mostly d), 12% on Zr2 (mostly d) and 12% on Hf2 (mostly d), and 6% on the half of the atoms that is furthest from the defect.", "bonds_and_near_distances_that_change_most_Å_from_-1_to_-2": ["Zr1–Hf1 3.869 → 3.656", "Zr1–O10 2.271 → 2.443", "Hf2–Zr1 3.315 → 3.175", "Zr2–Zr1 3.283 → 3.147", "O9–Zr1 2.182 → 2.287", "Zr1–O7 2.150 → 2.215", "Zr1–O8 2.133 → 2.194", "Zr1–H1 2.078 → 2.018", "Zr1–O1 2.217 → 2.276"], "shortest_distances_between_a_vacancy's_neighbours_Å": ["Zr–Zr 3.28 → 3.15 (3.54 in the perfect crystal)", "Hf–Zr 3.32 → 3.18 (3.48 in the perfect crystal)", "Zr–Hf 3.29 → 3.28 (3.43 in the perfect crystal)", "Zr–Hf 3.42 → 3.36 (3.48 in the perfect crystal)", "Hf–Hf 3.72 → 3.59 (3.53 in the perfect crystal)", "Zr–Hf 3.87 → 3.66 (3.90 in the perfect crystal)"], "columns": "atom | place at x = 0, in Å from the defect's middle | move to x = 1, in Å | moments at x = 0 and 1, in μB | Bader charges likewise", "nearest_atoms": ["H1 | 0.27 0.29 -0.16 | 0.19 0.09 -0.22 | 0.00 0.01 | -0.65 -0.66", "Zr1 | -1.59 0.58 -1.03 | 0.12 -0.06 0.10 | 0.00 0.44 | 2.36 2.07", "Hf1 | 1.39 0.75 1.43 | -0.06 -0.04 -0.03 | 0.00 0.04 | 2.70 2.66", "Zr2 | 0.86 -1.60 -1.00 | 0.01 0.02 -0.02 | 0.00 0.13 | 2.39 2.29", "Hf2 | -1.42 -1.69 1.37 | 0.04 0.04 0.00 | 0.00 0.10 | 2.33 2.23", "O1 | -0.10 -0.32 -2.40 | 0.03 -0.03 -0.09 | 0.00 0.03 | -1.40 -1.40", "O2 | 2.40 -0.69 0.20 | 0.01 -0.03 0.00 | 0.00 0.00 | -1.40 -1.40", "O3 | -0.09 -0.29 2.52 | 0.01 -0.01 0.08 | 0.00 0.01 | -1.41 -1.42", "O4 | 0.48 2.49 0.80 | -0.05 -0.04 -0.02 | 0.00 0.00 | -1.38 -1.38", "O5 | 0.39 -2.63 0.76 | -0.01 -0.02 -0.01 | 0.00 0.00 | -1.39 -1.40", "O6 | -2.97 -0.67 0.20 | 0.01 0.00 0.00 | 0.00 0.02 | -1.40 -1.40", "O7 | -2.13 1.63 0.77 | -0.08 0.07 0.03 | 0.00 0.03 | -1.39 -1.39", "O8 | -0.76 2.39 -1.82 | 0.03 0.00 -0.01 | 0.00 0.01 | -1.38 -1.38", "O9 | -2.71 -0.72 -2.38 | -0.01 -0.03 0.01 | 0.00 0.01 | -1.39 -1.40", "O10 | -3.41 1.68 -1.83 | 0.00 0.02 -0.02 | 0.00 0.00 | -1.37 -1.36"]}, "curves_in_HSE06": {"columns": "x | Q in u½Å | the cell's energy in eV above its own minimum, of v_O–H_i(-1) | of v_O–H_i(-2). Brackets mark a point that the curve leaves out, as one charge's electrons are changing their state there or before it, and a dash one that wasn't obtained.", "points": ["-1.98 | -5.03 | 2.611 | –", "-1.48 | -3.77 | 1.415 | –", "-0.99 | -2.53 | 0.615 | –", "-0.50 | -1.26 | 0.147 | (0.548)", "0.00 | 0.00 | 0.000 | (0.344)", "0.25 | 0.64 | 0.036 | 0.227", "0.50 | 1.27 | 0.142 | 0.110", "0.75 | 1.91 | 0.318 | 0.029", "1.00 | 2.55 | 0.562 | 0.000", "1.55 | 3.96 | 1.364 | 0.165", "2.04 | 5.20 | 2.386 | 0.621", "2.53 | 6.45 | 3.743 | 1.414", "3.04 | 7.73 | 5.500 | 2.610"]}, "host_crystal": {"primitive_cell_Å": ["0.0000 5.0511 0.0000", "-0.0077 0.0000 5.0781", "5.2654 0.0000 -0.0080"], "supercell_matrix": [[-2, 1, -1], [1, -2, -1], [-1, -2, 1]], "nearest_image_Å": 12.5, "means_over_directions_in_r²SCAN": {"optical_permittivity": 4.88, "static_permittivity": 23.6, "mean_longitudinal_optical_phonon_meV": 83}, "masses_of_one_band_and_valley_in_HSE06": {"electron": {"density_of_states": 1.8, "harmonic_mean": 1.8}, "hole": {"density_of_states": 2.5, "harmonic_mean": 1.7}}}, "notes_on_the_results": {"notes_with_values_in_HSE06_unless_they_name_another_method": ["This v_O–H_i(-2) lies 0.14 eV above the lowest that was found at that charge, which lies on site 1 of O's 4 kinds (1 Hf and 2 Zr at a mean 2.11 Å in the crystal). The level between the two charges' lowest states, which needs a change of site, is at 5.19 eV from the valence band's edge.", "In r²SCAN the level lies outside the gap, so one of the two charges would give up its carrier to a band."]}, "run_times": ["HSE06 relaxation and search for lower electronic states in our DFT code, 4 runs (144 atoms): 34 to 43 s each on one H100.", "HSE06 in our DFT code: both charges' relaxations, the points of both curves, and the searches for lower electronic states (144 atoms): 255 s on one H100.", "HSE06 relaxation of the perfect supercell, and band edges in the primitive cell, in our DFT code (144 atoms): 24 s on one H200.", "HSE06 electron–phonon couplings with the band edges in our DFT code (144 atoms): 139 s on one H100.", "DD-r²SCAN in our DFT code: both charges' relaxations, the points of both curves, and the searches for lower electronic states (144 atoms): 278 s on one H100.", "DD-r²SCAN relaxation of the perfect supercell, and band edges in the primitive cell, in our DFT code (144 atoms): 24 s on one H200.", "HISS in our DFT code: both charges' relaxations, the points of both curves, and the searches for lower electronic states (144 atoms): 283 s on one H100.", "HISS relaxation of the perfect supercell, and band edges in the primitive cell, in our DFT code (144 atoms): 34 s on one H200.", "r²SCAN in our DFT code: both charges' relaxations, the points of both curves, and the searches for lower electronic states (144 atoms): 1,371 s on 32 vCPUs (AMD EPYC 9755).", "r²SCAN relaxation of the perfect supercell, and band edges in the primitive cell, in our DFT code (144 atoms): 17 s on 32 vCPUs (AMD EPYC)."]}